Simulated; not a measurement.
{"formula": "BaMgIrSi", "space_group": "P4/nmm", "property": "optical response and colour of a metal", "method": {"name": "r²SCAN", "program": "dft", "known_error": "In our tests on 21 metals, its reflectance near 633 nm missed the measured one by 4 percentage points in the median, but by 19 to 28 in copper, TiN and AuAl₂, and in an earlier test by 38 in VN."}, "notes": ["The spectrum is that of independent particles, without local fields or spin–orbit coupling. The free electrons' damping isn't calculated, but taken as 0.1 eV. The transitions between bands are smeared by 0.1 eV, and their lifetimes, which would smooth peaks and dips, are left out.", "A reflectance is a flat surface's at normal incidence, and the colour is that of its mirror reflection in daylight. They and ε are means over polarisations. The film is free-standing and has that mean ε, and the sunlight is AM1.5G. The sphere is far smaller than the wavelength, and a value for a range is a mean over photon energy. The dip is the lowest clear local minimum from 390 to 750 nm, and its place is only rough.", "The lowest plasmon is taken as the first energy at which ε₁ rises through zero with an ε₂ under 2, or under 5 if that zero is sharp. The strongest peak of energy loss can lie far higher. Over 8 eV ε₁ often grazes zero, so the plasmon can be many eV wide, and another zero could have counted. Its energy hasn't been tested against measurement."], "structure": {"origin_choice": 2, "cell": {"a": 4.122, "c": 12.938}, "sites": [["Ba", "2c", 0.25, 0.25, 0.2732], ["Mg", "2a", 0.75, 0.25, 0], ["Ir", "2b", 0.75, 0.25, 0.5], ["Si", "2c", 0.25, 0.25, 0.5928]], "relaxed_in": "r²SCAN", "starting_structure": "a calculated one from the Alexandria database"}, "values": {"unscreened_plasma_energy_of_free_electrons_eV": 3.81, "least_unscreened_plasma_energy_over_polarisations_eV": 1.46, "polarisation_of_plasmon_and_onset": "across c", "lowest_plasmon_eV": 8.69, "interband_onset_eV": null, "reflectance_percent": {"450 nm": 33, "550 nm": 41, "633 nm": 47, "650 nm": 48}, "permittivity_at_633_nm": {"ε1": -2.5, "ε2": 9.0}, "dip_in_reflectance": {"wavelength_nm": 430, "reflectance_percent": 30}, "interband_ε2": {"0.5 eV": 31, "0.75 eV": 24, "1 eV": 26, "1.25 eV": 21, "1.5 eV": 14, "2 eV": 8.6, "3 eV": 8.4, "5 eV": 4.3}, "plasmonic_quality_−ε1/ε2_at_633_nm": 0.28, "colour_CIELAB": {"L*": 71, "a*": 2, "b*": 10, "C*": 10}, "sunlight_absorbed_by_an_opaque_piece_percent": 46, "daylight_through_a_10_nm_film_percent": 47, "width_of_hyperbolic_range_eV": 0.0, "absorption_of_a_small_sphere_in_water_um2_per_um3": {"400 to 700 nm": 26, "700 to 1350 nm": 8.2}, "mean_interband_ε2_from_800_to_2500_nm": 23}, "ground_state": {"method": "r²SCAN", "program": "dft", "energy_above_hull_meV_per_atom": 104, "magnetic_order": "none"}, "notes_on_the_results": {"notes": ["The free electrons' plasma energy is 3.81 eV (4.5 across c and 1.5 along c). The plasmon is given for light polarised across c, where the crystal conducts best. That polarisation's ε₁ first rises through zero at 2.81 eV, but with an ε₂ of 6.3 that is too damped to count as a plasmon. The lowest zero that is sharp, or has little loss, is the plasmon at 8.69 eV.", "Up to 8 eV, the mean ε₂ of the transitions between bands has a local peak of 9.4 at 3.2 eV. For light polarised across c, the ε₂ of the transitions between bands is already over 1 at 0.3 eV, the lowest energy that is looked at, so no onset is given. A clear window, in which it stays under 1 just above the plasmon, is looked for only where the plasmon lies under 5 eV.", "At 633 nm, by axis, ε is −3.7 + 9.5i across c and −0.19 + 8.0i along c. Depending on the polarisation, it reflects 51% across c and 39% along c, a contrast of 12 points.", "Between 0.5 and 5 eV, a small sphere of it in water absorbs with its most prominent peak at 2.76 eV, where its cross-section for each volume is 31 μm² per μm³ and ε is −0.62 + 6.5i for the polarisation that absorbs most. By 5 eV that cross-section has risen further, to 89. The sphere's plasmon needs ε₁ near −3.5 and a small ε₂.", "From 3.09 eV to 4.39 eV, ε₁ is negative for one polarisation and positive for another, and that is the widest of several such stretches. But to count as hyperbolic it has to be larger in size than ε₂ in both, and no such range is 0.05 eV wide. Within that stretch it comes nearest at 3.31 eV, where ε is −1.8 + 8.6i across c and 2.1 + 9.9i along c."]}, "run_times": {"this_property": ["r²SCAN single point with independent-particle optics (8 atoms, 288 k-points, 125 bands, k·p interpolation between the k-points): 3.7 min on 4 vCPUs (Intel Xeon)."]}}